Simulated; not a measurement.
{"formula": "BaB2S3O13", "space_group": "Pnma", "property": "infrared spectrum", "method": {"name": "r²SCAN, from the harmonic vibrations at Γ and the Born charges", "program": "dft", "known_error": "In our tests of r²SCAN on 200 measured infrared and Raman lines of 41 crystals, half of the frequencies were within 1.6% and nine in ten within 7%, soft ones worst, but no intensity was compared with a measurement."}, "notes": ["By symmetry, the optical modes are 31Ag + 26B1g + 31B2g + 26B3g, seen in Raman spectra alone; 30B1u + 25B2u + 30B3u, seen in infrared spectra alone; and 26Au, seen in neither.", "Only a few kinds of bond are examined in naming a mode's motion, so it may also stretch others.", "The lines are at their harmonic, transverse frequencies. Stability away from Γ wasn't calculated. Intensities are areas, averaged over directions and for a mole of the formula as it's written. A relative one has the largest as 100, and is null where symmetry forbids the line. Brackets give the direction of the field that is absorbed. Only the main shares of the kinetic energy are given.", "The remaining notes are on the crystal's structure and ground state.", "The gap in r²SCAN is typically 20 to 30% too narrow, by our tests."], "structure": {"cell": {"a": 17.283, "b": 12.519, "c": 4.438}, "sites": [["Ba", "4c", 0.2166, 0.25, 0.0256], ["B", "8d", 0.0816, 0.6502, 0.5624], ["S", "4c", 0.0449, 0.25, 0.6381], ["S", "8d", 0.1497, 0.564, 0.0566], ["O", "4c", 0.0473, 0.25, 0.96], ["O", "4c", 0.1218, 0.25, 0.5081], ["O", "4c", 0.3813, 0.25, 0.0319], ["O", "8d", 0.0013, 0.1526, 0.5199], ["O", "8d", 0.0808, 0.6067, 0.8793], ["O", "8d", 0.1215, 0.5654, 0.3826], ["O", "8d", 0.165, 0.0453, 0.9824], ["O", "8d", 0.2152, 0.6356, 0.0225]], "relaxed_in": "r²SCAN", "starting_structure": "a calculated one from the Materials Project"}, "values": {"infrared_active_lines": 85, "strongest_line_cm-1": 1039, "its_intensity_km_per_mol": 2880, "total_intensity_km_per_mol": 14250, "highest_polar_longitudinal_frequency_cm-1": 1380, "lines": [{"frequency_cm-1": 33, "symmetry": "B3g", "relative_intensity": null, "raman_active": true, "kinetic_energy": "O 41%, Ba 37%, S 18%"}, {"frequency_cm-1": 36, "symmetry": "B2g", "relative_intensity": null, "raman_active": true, "kinetic_energy": "O 40%, Ba 37%, S 19%"}, {"frequency_cm-1": 37, "symmetry": "B1g", "relative_intensity": null, "raman_active": true, "kinetic_energy": "O 71%, S 19%"}, {"frequency_cm-1": 43, "symmetry": "Au", "relative_intensity": null, "raman_active": false, "kinetic_energy": "O 59%, S 22%"}, {"frequency_cm-1": 45, "symmetry": "Ag", "relative_intensity": null, "raman_active": true, "kinetic_energy": "O 42%, Ba 33%, S 20%"}, {"frequency_cm-1": 45, "symmetry": "B3g", "relative_intensity": null, "raman_active": true, "kinetic_energy": "O 67%, S 30%"}, {"frequency_cm-1": 53, "symmetry": "Ag", "relative_intensity": null, "raman_active": true, "kinetic_energy": "O 61%, S 25%"}, {"frequency_cm-1": 64, "symmetry": "B3u (∥ a)", "relative_intensity": 0, "raman_active": false, "kinetic_energy": "O 63%, S 27%"}, {"frequency_cm-1": 68, "symmetry": "Au", "relative_intensity": null, "raman_active": false, "kinetic_energy": "O 86%"}, {"frequency_cm-1": 68, "symmetry": "Au", "relative_intensity": null, "raman_active": false, "kinetic_energy": "O 70%, S 22%"}, {"frequency_cm-1": 68, "symmetry": "B1g", "relative_intensity": null, "raman_active": true, "kinetic_energy": "O 69%, S 22%"}, {"frequency_cm-1": 71, "symmetry": "B3u (∥ a)", "relative_intensity": 0, "raman_active": false, "kinetic_energy": "Ba 87%"}, {"frequency_cm-1": 71, "symmetry": "B2u (∥ b)", "relative_intensity": 0, "raman_active": false, "kinetic_energy": "O 66%, S 28%"}, {"frequency_cm-1": 72, "symmetry": "Ag", "relative_intensity": null, "raman_active": true, "kinetic_energy": "Ba 82%"}, {"frequency_cm-1": 80, "symmetry": "B2g", "relative_intensity": null, "raman_active": true, "kinetic_energy": "O 55%, S 24%, Ba 17%"}, {"frequency_cm-1": 85, "symmetry": "B1g", "relative_intensity": null, "raman_active": true, "kinetic_energy": "O 78%, S 19%"}, {"frequency_cm-1": 87, "symmetry": "B1u (∥ c)", "relative_intensity": 0, "raman_active": false, "kinetic_energy": "Ba 58%, O 30%"}, {"frequency_cm-1": 87, "symmetry": "B2g", "relative_intensity": null, "raman_active": true, "kinetic_energy": "O 42%, Ba 40%"}, {"frequency_cm-1": 90, "symmetry": "B2u (∥ b)", "relative_intensity": 0, "raman_active": false, "kinetic_energy": "O 71%, Ba 22%"}, {"frequency_cm-1": 91, "symmetry": "B3g", "relative_intensity": null, "raman_active": true, "kinetic_energy": "O 72%, Ba 20%"}, {"frequency_cm-1": 92, "symmetry": "B1u (∥ c)", "relative_intensity": 0, "raman_active": false, "kinetic_energy": "O 61%, S 28%"}, {"frequency_cm-1": 101, "symmetry": "B1g", "relative_intensity": null, "raman_active": true, "kinetic_energy": "O 74%, S 21%"}, {"frequency_cm-1": 102, "symmetry": "Au", "relative_intensity": null, "raman_active": false, "kinetic_energy": "O 74%, S 22%"}, {"frequency_cm-1": 105, "symmetry": "B2u (∥ b)", "relative_intensity": 0, "raman_active": false, "kinetic_energy": "O 68%, S 21%"}, {"frequency_cm-1": 108, "symmetry": "B1u (∥ c)", "relative_intensity": 0, "raman_active": false, "kinetic_energy": "Ba 84%"}, {"frequency_cm-1": 109, "symmetry": "B1g", "relative_intensity": null, "raman_active": true, "kinetic_energy": "Ba 86%"}, {"frequency_cm-1": 110, "symmetry": "B3g", "relative_intensity": null, "raman_active": true, "kinetic_energy": "O 73%, S 22%"}, {"frequency_cm-1": 111, "symmetry": "Ag", "relative_intensity": null, "raman_active": true, "kinetic_energy": "O 47%, Ba 44%"}, {"frequency_cm-1": 115, "symmetry": "Au", "relative_intensity": null, "raman_active": false, "kinetic_energy": "Ba 81%"}, {"frequency_cm-1": 122, "symmetry": "B1u (∥ c)", "relative_intensity": 0, "raman_active": false, "kinetic_energy": "O 90%"}, {"frequency_cm-1": 123, "symmetry": "B3g", "relative_intensity": null, "raman_active": true, "kinetic_energy": "O 52%, Ba 39%"}, {"frequency_cm-1": 123, "symmetry": "B2g", "relative_intensity": null, "raman_active": true, "kinetic_energy": "Ba 63%, O 27%"}, {"frequency_cm-1": 124, "symmetry": "B2u (∥ b)", "relative_intensity": 2, "raman_active": false, "kinetic_energy": "O 54%, Ba 36%"}, {"frequency_cm-1": 125, "symmetry": "B3u (∥ a)", "relative_intensity": 6, "raman_active": false, "kinetic_energy": "Ba 63%, O 28%"}, {"frequency_cm-1": 127, "symmetry": "Ag", "relative_intensity": null, "raman_active": true, "kinetic_energy": "O 71%, Ba 17%"}, {"frequency_cm-1": 144, "symmetry": "B3u (∥ a)", "relative_intensity": 0, "raman_active": false, "kinetic_energy": "O 89%"}, {"frequency_cm-1": 146, "symmetry": "B3u (∥ a)", "relative_intensity": 0, "raman_active": false, "kinetic_energy": "O 80%, S 16%"}, {"frequency_cm-1": 146, "symmetry": "B2g", "relative_intensity": null, "raman_active": true, "kinetic_energy": "O 86%"}, {"frequency_cm-1": 147, "symmetry": "Ag", "relative_intensity": null, "raman_active": true, "kinetic_energy": "O 80%"}, {"frequency_cm-1": 149, "symmetry": "B2g", "relative_intensity": null, "raman_active": true, "kinetic_energy": "O 63%, Ba 25%"}, {"frequency_cm-1": 154, "symmetry": "B1u (∥ c)", "relative_intensity": 0, "raman_active": false, "kinetic_energy": "O 72%, Ba 17%"}, {"frequency_cm-1": 174, "symmetry": "B1u (∥ c)", "relative_intensity": 0, "raman_active": false, "kinetic_energy": "O 73%, S 25%"}, {"frequency_cm-1": 176, "symmetry": "B3u (∥ a)", "relative_intensity": 0, "raman_active": false, "kinetic_energy": "O 69%, S 22%"}, {"frequency_cm-1": 178, "symmetry": "Ag", "relative_intensity": null, "raman_active": true, "kinetic_energy": "O 67%, S 23%"}, {"frequency_cm-1": 178, "symmetry": "B2u (∥ b)", "relative_intensity": 0, "raman_active": false, "kinetic_energy": "O 86%"}, {"frequency_cm-1": 178, "symmetry": "B2g", "relative_intensity": null, "raman_active": true, "kinetic_energy": "O 69%, S 25%"}, {"frequency_cm-1": 179, "symmetry": "B3g", "relative_intensity": null, "raman_active": true, "kinetic_energy": "O 86%"}, {"frequency_cm-1": 179, "symmetry": "B1g", "relative_intensity": null, "raman_active": true, "kinetic_energy": "O 86%"}, {"frequency_cm-1": 183, "symmetry": "Au", "relative_intensity": null, "raman_active": false, "kinetic_energy": "O 87%"}, {"frequency_cm-1": 195, "symmetry": "B2g", "relative_intensity": null, "raman_active": true, "kinetic_energy": "O 92%"}, {"frequency_cm-1": 197, "symmetry": "Ag", "relative_intensity": null, "raman_active": true, "kinetic_energy": "O 93%"}, {"frequency_cm-1": 197, "symmetry": "B1u (∥ c)", "relative_intensity": 0, "raman_active": false, "kinetic_energy": "O 90%"}, {"frequency_cm-1": 199, "symmetry": "B3u (∥ a)", "relative_intensity": 0, "raman_active": false, "kinetic_energy": "O 90%"}, {"frequency_cm-1": 212, "symmetry": "B2u (∥ b)", "relative_intensity": 0, "raman_active": false, "kinetic_energy": "O 91%"}, {"frequency_cm-1": 213, "symmetry": "B3g", "relative_intensity": null, "raman_active": true, "kinetic_energy": "O 92%"}, {"frequency_cm-1": 214, "symmetry": "Au", "relative_intensity": null, "raman_active": false, "kinetic_energy": "O 80%, S 19%"}, {"frequency_cm-1": 216, "symmetry": "B1g", "relative_intensity": null, "raman_active": true, "kinetic_energy": "O 80%, S 18%"}, {"frequency_cm-1": 217, "symmetry": "B2u (∥ b)", "relative_intensity": 0, "raman_active": false, "kinetic_energy": "O 85%"}, {"frequency_cm-1": 217, "symmetry": "B3g", "relative_intensity": null, "raman_active": true, "kinetic_energy": "O 84%, S 15%"}, {"frequency_cm-1": 224, "symmetry": "Au", "relative_intensity": null, "raman_active": false, "kinetic_energy": "O 96%"}, {"frequency_cm-1": 224, "symmetry": "B1g", "relative_intensity": null, "raman_active": true, "kinetic_energy": "O 96%"}, {"frequency_cm-1": 235, "symmetry": "B1u (∥ c)", "relative_intensity": 0, "raman_active": false, "kinetic_energy": "O 85%"}, {"frequency_cm-1": 236, "symmetry": "Ag", "relative_intensity": null, "raman_active": true, "kinetic_energy": "O 85%"}, {"frequency_cm-1": 236, "symmetry": "B3u (∥ a)", "relative_intensity": 0, "raman_active": false, "kinetic_energy": "O 84%, S 15%"}, {"frequency_cm-1": 236, "symmetry": "B2g", "relative_intensity": null, "raman_active": true, "kinetic_energy": "O 84%"}, {"frequency_cm-1": 258, "symmetry": "Ag", "relative_intensity": null, "raman_active": true, "kinetic_energy": "O 79%, S 18%"}, {"frequency_cm-1": 259, "symmetry": "B3u (∥ a)", "relative_intensity": 0, "raman_active": false, "kinetic_energy": "O 79%, S 18%"}, {"frequency_cm-1": 259, "symmetry": "B1u (∥ c)", "relative_intensity": 0, "raman_active": false, "kinetic_energy": "O 79%, S 18%"}, {"frequency_cm-1": 261, "symmetry": "B2g", "relative_intensity": null, "raman_active": true, "kinetic_energy": "O 77%, S 19%"}, {"frequency_cm-1": 302, "symmetry": "Au", "relative_intensity": null, "raman_active": false, "kinetic_energy": "O 92%"}, {"frequency_cm-1": 302, "symmetry": "B1g", "relative_intensity": null, "raman_active": true, "kinetic_energy": "O 93%"}, {"frequency_cm-1": 303, "symmetry": "B2u (∥ b)", "relative_intensity": 0, "raman_active": false, "kinetic_energy": "O 94%"}, {"frequency_cm-1": 304, "symmetry": "B3g", "relative_intensity": null, "raman_active": true, "kinetic_energy": "O 93%"}, {"frequency_cm-1": 316, "symmetry": "B3u (∥ a)", "relative_intensity": 0, "raman_active": false, "kinetic_energy": "O 87%"}, {"frequency_cm-1": 316, "symmetry": "B2g", "relative_intensity": null, "raman_active": true, "kinetic_energy": "O 87%"}, {"frequency_cm-1": 317, "symmetry": "B1u (∥ c)", "relative_intensity": 1, "raman_active": false, "kinetic_energy": "O 87%"}, {"frequency_cm-1": 318, "symmetry": "Ag", "relative_intensity": null, "raman_active": true, "kinetic_energy": "O 87%"}, {"frequency_cm-1": 343, "symmetry": "B1g", "relative_intensity": null, "raman_active": true, "kinetic_energy": "O 89%"}, {"frequency_cm-1": 344, "symmetry": "Au", "relative_intensity": null, "raman_active": false, "kinetic_energy": "O 90%"}, {"frequency_cm-1": 345, "symmetry": "B3g", "relative_intensity": null, "raman_active": true, "kinetic_energy": "O 89%"}, {"frequency_cm-1": 346, "symmetry": "B2u (∥ b)", "relative_intensity": 0, "raman_active": false, "kinetic_energy": "O 90%"}, {"frequency_cm-1": 361, "symmetry": "Ag", "relative_intensity": null, "raman_active": true, "kinetic_energy": "O 90%"}, {"frequency_cm-1": 361, "symmetry": "B1u (∥ c)", "relative_intensity": 0, "raman_active": false, "kinetic_energy": "O 91%"}, {"frequency_cm-1": 361, "symmetry": "B2g", "relative_intensity": null, "raman_active": true, "kinetic_energy": "O 91%"}, {"frequency_cm-1": 362, "symmetry": "B3u (∥ a)", "relative_intensity": 0, "raman_active": false, "kinetic_energy": "O 91%"}, {"frequency_cm-1": 399, "symmetry": "Au", "relative_intensity": null, "raman_active": false, "kinetic_energy": "O 91%"}, {"frequency_cm-1": 399, "symmetry": "B2u (∥ b)", "relative_intensity": 0, "raman_active": false, "kinetic_energy": "O 91%"}, {"frequency_cm-1": 400, "symmetry": "B3g", "relative_intensity": null, "raman_active": true, "kinetic_energy": "O 91%"}, {"frequency_cm-1": 401, "symmetry": "B1g", "relative_intensity": null, "raman_active": true, "kinetic_energy": "O 91%"}, {"frequency_cm-1": 408, "symmetry": "B1u (∥ c)", "relative_intensity": 1, "raman_active": false, "kinetic_energy": "O 87%"}, {"frequency_cm-1": 408, "symmetry": "Ag", "relative_intensity": null, "raman_active": true, "kinetic_energy": "O 87%"}, {"frequency_cm-1": 409, "symmetry": "B2g", "relative_intensity": null, "raman_active": true, "kinetic_energy": "O 87%"}, {"frequency_cm-1": 409, "symmetry": "B3u (∥ a)", "relative_intensity": 0, "raman_active": false, "kinetic_energy": "O 88%"}, {"frequency_cm-1": 447, "symmetry": "B3g", "relative_intensity": null, "raman_active": true, "kinetic_energy": "O 98%"}, {"frequency_cm-1": 449, "symmetry": "B1g", "relative_intensity": null, "raman_active": true, "kinetic_energy": "O 99%"}, {"frequency_cm-1": 449, "symmetry": "B3u (∥ a)", "relative_intensity": 0, "raman_active": false, "kinetic_energy": "O 96%"}, {"frequency_cm-1": 449, "symmetry": "B2g", "relative_intensity": null, "raman_active": true, "kinetic_energy": "O 96%"}, {"frequency_cm-1": 450, "symmetry": "B2u (∥ b)", "relative_intensity": 0, "raman_active": false, "kinetic_energy": "O 98%"}, {"frequency_cm-1": 450, "symmetry": "Ag", "relative_intensity": null, "raman_active": true, "kinetic_energy": "O 96%"}, {"frequency_cm-1": 450, "symmetry": "B1u (∥ c)", "relative_intensity": 0, "raman_active": false, "kinetic_energy": "O 96%"}, {"frequency_cm-1": 451, "symmetry": "Au", "relative_intensity": null, "raman_active": false, "kinetic_energy": "O 99%"}, {"frequency_cm-1": 487, "symmetry": "B2u (∥ b)", "relative_intensity": 3, "raman_active": false, "kinetic_energy": "O 87%"}, {"frequency_cm-1": 487, "symmetry": "B3g", "relative_intensity": null, "raman_active": true, "kinetic_energy": "O 87%"}, {"frequency_cm-1": 495, "symmetry": "Au", "relative_intensity": null, "raman_active": false, "kinetic_energy": "O 87%"}, {"frequency_cm-1": 498, "symmetry": "B1g", "relative_intensity": null, "raman_active": true, "kinetic_energy": "O 89%"}, {"frequency_cm-1": 516, "symmetry": "Au", "relative_intensity": null, "raman_active": false, "kinetic_energy": "O 56%, S 24%, B 20%"}, {"frequency_cm-1": 516, "symmetry": "B2u (∥ b)", "relative_intensity": 0, "raman_active": false, "kinetic_energy": "O 55%, S 25%, B 20%"}, {"frequency_cm-1": 520, "symmetry": "B1g", "relative_intensity": null, "raman_active": true, "kinetic_energy": "O 56%, S 23%, B 21%"}, {"frequency_cm-1": 521, "symmetry": "B3g", "relative_intensity": null, "raman_active": true, "kinetic_energy": "O 56%, S 23%, B 21%"}, {"frequency_cm-1": 527, "symmetry": "B3u (∥ a)", "relative_intensity": 3, "raman_active": false, "kinetic_energy": "O 89%"}, {"frequency_cm-1": 529, "symmetry": "B2g", "relative_intensity": null, "raman_active": true, "kinetic_energy": "O 91%"}, {"frequency_cm-1": 531, "symmetry": "Ag", "relative_intensity": null, "raman_active": true, "kinetic_energy": "O 90%"}, {"frequency_cm-1": 531, "symmetry": "B1u (∥ c)", "relative_intensity": 0, "raman_active": false, "kinetic_energy": "O 90%"}, {"frequency_cm-1": 536, "symmetry": "B3u (∥ a)", "relative_intensity": 1, "raman_active": false, "kinetic_energy": "O 71%, S 23%"}, {"frequency_cm-1": 538, "symmetry": "B2g", "relative_intensity": null, "raman_active": true, "kinetic_energy": "O 71%, S 23%"}, {"frequency_cm-1": 539, "symmetry": "Ag", "relative_intensity": null, "raman_active": true, "kinetic_energy": "O 74%, S 21%"}, {"frequency_cm-1": 541, "symmetry": "B1u (∥ c)", "relative_intensity": 5, "raman_active": false, "kinetic_energy": "O 75%, S 20%"}, {"frequency_cm-1": 550, "symmetry": "B3g", "relative_intensity": null, "raman_active": true, "kinetic_energy": "O 54%, S 24%, B 22%"}, {"frequency_cm-1": 551, "symmetry": "B2u (∥ b)", "relative_intensity": 0, "raman_active": false, "kinetic_energy": "O 53%, S 24%, B 23%"}, {"frequency_cm-1": 552, "symmetry": "B1g", "relative_intensity": null, "raman_active": true, "kinetic_energy": "O 56%, S 24%, B 20%"}, {"frequency_cm-1": 552, "symmetry": "Au", "relative_intensity": null, "raman_active": false, "kinetic_energy": "O 56%, S 24%, B 20%"}, {"frequency_cm-1": 573, "symmetry": "B3u (∥ a)", "relative_intensity": 1, "raman_active": false, "kinetic_energy": "O 71%, S 22%"}, {"frequency_cm-1": 574, "symmetry": "B1u (∥ c)", "relative_intensity": 33, "raman_active": false, "kinetic_energy": "O 69%, S 24%"}, {"frequency_cm-1": 574, "symmetry": "Ag", "relative_intensity": null, "raman_active": true, "kinetic_energy": "O 70%, S 23%"}, {"frequency_cm-1": 575, "symmetry": "B2g", "relative_intensity": null, "raman_active": true, "kinetic_energy": "O 70%, S 23%"}, {"frequency_cm-1": 600, "symmetry": "B1g", "relative_intensity": null, "raman_active": true, "kinetic_energy": "O 55%, S 24%, B 21%"}, {"frequency_cm-1": 601, "symmetry": "B3g", "relative_intensity": null, "raman_active": true, "kinetic_energy": "O 55%, S 24%, B 21%"}, {"frequency_cm-1": 601, "symmetry": "Au", "relative_intensity": null, "raman_active": false, "kinetic_energy": "O 55%, S 24%, B 22%"}, {"frequency_cm-1": 602, "symmetry": "B2u (∥ b)", "relative_intensity": 0, "raman_active": false, "kinetic_energy": "O 55%, S 23%, B 21%"}, {"frequency_cm-1": 606, "symmetry": "Ag", "relative_intensity": null, "raman_active": true, "kinetic_energy": "O 67%, S 29%"}, {"frequency_cm-1": 608, "symmetry": "B3u (∥ a)", "relative_intensity": 4, "raman_active": false, "kinetic_energy": "O 67%, S 29%"}, {"frequency_cm-1": 610, "symmetry": "B2g", "relative_intensity": null, "raman_active": true, "kinetic_energy": "O 70%, S 28%"}, {"frequency_cm-1": 614, "symmetry": "B1u (∥ c)", "relative_intensity": 0, "raman_active": false, "kinetic_energy": "O 70%, S 26%"}, {"frequency_cm-1": 620, "symmetry": "Ag", "relative_intensity": null, "raman_active": true, "kinetic_energy": "O 72%, S 16%"}, {"frequency_cm-1": 621, "symmetry": "B1u (∥ c)", "relative_intensity": 21, "raman_active": false, "kinetic_energy": "O 73%, S 17%"}, {"frequency_cm-1": 621, "symmetry": "B2g", "relative_intensity": null, "raman_active": true, "kinetic_energy": "O 72%, S 16%"}, {"frequency_cm-1": 623, "symmetry": "B3u (∥ a)", "relative_intensity": 0, "raman_active": false, "kinetic_energy": "O 73%, S 15%"}, {"frequency_cm-1": 659, "symmetry": "B2u (∥ b)", "relative_intensity": 6, "raman_active": false, "kinetic_energy": "O 75%, S 18%"}, {"frequency_cm-1": 661, "symmetry": "B3g", "relative_intensity": null, "raman_active": true, "kinetic_energy": "O 75%, S 19%"}, {"frequency_cm-1": 667, "symmetry": "Au", "relative_intensity": null, "raman_active": false, "kinetic_energy": "O 75%, S 18%"}, {"frequency_cm-1": 670, "symmetry": "B1g", "relative_intensity": null, "raman_active": true, "kinetic_energy": "O 75%, S 19%"}, {"frequency_cm-1": 677, "symmetry": "B3u (∥ a)", "relative_intensity": 2, "raman_active": false, "kinetic_energy": "O 77%, S 22%"}, {"frequency_cm-1": 681, "symmetry": "B2g", "relative_intensity": null, "raman_active": true, "kinetic_energy": "O 77%, S 21%"}, {"frequency_cm-1": 682, "symmetry": "B1u (∥ c)", "relative_intensity": 0, "raman_active": false, "kinetic_energy": "O 77%, S 21%"}, {"frequency_cm-1": 682, "symmetry": "Ag", "relative_intensity": null, "raman_active": true, "kinetic_energy": "O 76%, S 22%"}, {"frequency_cm-1": 709, "symmetry": "B2g", "relative_intensity": null, "raman_active": true, "kinetic_energy": "O 97%"}, {"frequency_cm-1": 710, "symmetry": "Ag", "relative_intensity": null, "raman_active": true, "kinetic_energy": "O 97%"}, {"frequency_cm-1": 711, "symmetry": "B3u (∥ a)", "relative_intensity": 0, "raman_active": false, "kinetic_energy": "O 98%"}, {"frequency_cm-1": 712, "symmetry": "B1u (∥ c)", "relative_intensity": 0, "raman_active": false, "kinetic_energy": "O 98%"}, {"frequency_cm-1": 734, "symmetry": "Au", "relative_intensity": null, "raman_active": false, "kinetic_energy": "O 68%, B 21%"}, {"frequency_cm-1": 734, "symmetry": "B2u (∥ b)", "relative_intensity": 7, "raman_active": false, "kinetic_energy": "O 69%, B 21%"}, {"frequency_cm-1": 745, "symmetry": "B1g", "relative_intensity": null, "raman_active": true, "kinetic_energy": "O 70%, B 21%"}, {"frequency_cm-1": 745, "symmetry": "B3g", "relative_intensity": null, "raman_active": true, "kinetic_energy": "O 70%, B 21%"}, {"frequency_cm-1": 796, "symmetry": "Au", "relative_intensity": null, "raman_active": false, "kinetic_energy": "O 54%, B 43%", "motion": "stretches B–O"}, {"frequency_cm-1": 796, "symmetry": "B2u (∥ b)", "relative_intensity": 0, "raman_active": false, "kinetic_energy": "O 53%, B 44%", "motion": "stretches B–O"}, {"frequency_cm-1": 796, "symmetry": "B1g", "relative_intensity": null, "raman_active": true, "kinetic_energy": "O 54%, B 43%", "motion": "stretches B–O"}, {"frequency_cm-1": 796, "symmetry": "B3g", "relative_intensity": null, "raman_active": true, "kinetic_energy": "O 54%, B 44%", "motion": "stretches B–O"}, {"frequency_cm-1": 804, "symmetry": "B1u (∥ c)", "relative_intensity": 65, "raman_active": false, "kinetic_energy": "O 51%, B 47%", "motion": "stretches B–O"}, {"frequency_cm-1": 804, "symmetry": "B3u (∥ a)", "relative_intensity": 0, "raman_active": false, "kinetic_energy": "O 52%, B 47%", "motion": "stretches B–O"}, {"frequency_cm-1": 804, "symmetry": "Ag", "relative_intensity": null, "raman_active": true, "kinetic_energy": "O 52%, B 46%", "motion": "stretches B–O"}, {"frequency_cm-1": 804, "symmetry": "B2g", "relative_intensity": null, "raman_active": true, "kinetic_energy": "O 52%, B 46%", "motion": "stretches B–O"}, {"frequency_cm-1": 893, "symmetry": "Ag", "relative_intensity": null, "raman_active": true, "kinetic_energy": "O 48%, B 44%"}, {"frequency_cm-1": 894, "symmetry": "B2g", "relative_intensity": null, "raman_active": true, "kinetic_energy": "O 49%, B 43%"}, {"frequency_cm-1": 896, "symmetry": "B3u (∥ a)", "relative_intensity": 3, "raman_active": false, "kinetic_energy": "O 51%, B 40%"}, {"frequency_cm-1": 898, "symmetry": "B1u (∥ c)", "relative_intensity": 3, "raman_active": false, "kinetic_energy": "O 54%, B 35%"}, {"frequency_cm-1": 906, "symmetry": "B3g", "relative_intensity": null, "raman_active": true, "kinetic_energy": "B 51%, O 48%", "motion": "stretches B–O"}, {"frequency_cm-1": 911, "symmetry": "B2u (∥ b)", "relative_intensity": 16, "raman_active": false, "kinetic_energy": "O 57%, B 41%", "motion": "stretches B–O"}, {"frequency_cm-1": 916, "symmetry": "B1g", "relative_intensity": null, "raman_active": true, "kinetic_energy": "B 57%, O 41%", "motion": "stretches B–O"}, {"frequency_cm-1": 922, "symmetry": "Au", "relative_intensity": null, "raman_active": false, "kinetic_energy": "O 53%, B 47%", "motion": "stretches B–O"}, {"frequency_cm-1": 947, "symmetry": "B2u (∥ b)", "relative_intensity": 11, "raman_active": false, "kinetic_energy": "O 51%, S 32%, B 17%", "motion": "stretches S–O"}, {"frequency_cm-1": 948, "symmetry": "Au", "relative_intensity": null, "raman_active": false, "kinetic_energy": "O 56%, S 33%", "motion": "stretches S–O"}, {"frequency_cm-1": 953, "symmetry": "B3g", "relative_intensity": null, "raman_active": true, "kinetic_energy": "O 54%, S 34%", "motion": "stretches S–O"}, {"frequency_cm-1": 957, "symmetry": "B1g", "relative_intensity": null, "raman_active": true, "kinetic_energy": "O 47%, S 39%", "motion": "stretches S–O"}, {"frequency_cm-1": 958, "symmetry": "Au", "relative_intensity": null, "raman_active": false, "kinetic_energy": "O 51%, S 36%", "motion": "stretches S–O"}, {"frequency_cm-1": 959, "symmetry": "B2u (∥ b)", "relative_intensity": 0, "raman_active": false, "kinetic_energy": "O 51%, S 36%", "motion": "stretches S–O"}, {"frequency_cm-1": 959, "symmetry": "B3g", "relative_intensity": null, "raman_active": true, "kinetic_energy": "O 55%, S 34%", "motion": "stretches S–O"}, {"frequency_cm-1": 961, "symmetry": "B1g", "relative_intensity": null, "raman_active": true, "kinetic_energy": "O 68%, S 29%", "motion": "stretches S–O"}, {"frequency_cm-1": 962, "symmetry": "Ag", "relative_intensity": null, "raman_active": true, "kinetic_energy": "O 52%, S 34%", "motion": "stretches S–O"}, {"frequency_cm-1": 962, "symmetry": "B1u (∥ c)", "relative_intensity": 19, "raman_active": false, "kinetic_energy": "O 51%, S 35%", "motion": "stretches S–O"}, {"frequency_cm-1": 963, "symmetry": "B3u (∥ a)", "relative_intensity": 0, "raman_active": false, "kinetic_energy": "O 52%, S 34%", "motion": "stretches S–O"}, {"frequency_cm-1": 963, "symmetry": "B2g", "relative_intensity": null, "raman_active": true, "kinetic_energy": "O 51%, S 35%", "motion": "stretches S–O"}, {"frequency_cm-1": 1009, "symmetry": "Ag", "relative_intensity": null, "raman_active": true, "kinetic_energy": "O 67%, B 27%", "motion": "stretches S–O and B–O"}, {"frequency_cm-1": 1010, "symmetry": "B2g", "relative_intensity": null, "raman_active": true, "kinetic_energy": "O 67%, B 28%", "motion": "stretches S–O and B–O"}, {"frequency_cm-1": 1013, "symmetry": "B1u (∥ c)", "relative_intensity": 1, "raman_active": false, "kinetic_energy": "O 76%, B 21%", "motion": "stretches S–O"}, {"frequency_cm-1": 1013, "symmetry": "B3u (∥ a)", "relative_intensity": 1, "raman_active": false, "kinetic_energy": "O 77%, B 20%", "motion": "stretches S–O"}, {"frequency_cm-1": 1027, "symmetry": "Ag", "relative_intensity": null, "raman_active": true, "kinetic_energy": "O 69%, B 24%", "motion": "stretches S–O and B–O"}, {"frequency_cm-1": 1028, "symmetry": "B2g", "relative_intensity": null, "raman_active": true, "kinetic_energy": "O 68%, B 25%", "motion": "stretches S–O and B–O"}, {"frequency_cm-1": 1032, "symmetry": "B3g", "relative_intensity": null, "raman_active": true, "kinetic_energy": "O 70%, B 19%", "motion": "stretches B–O and S–O"}, {"frequency_cm-1": 1037, "symmetry": "B2u (∥ b)", "relative_intensity": 16, "raman_active": false, "kinetic_energy": "O 67%, B 20%", "motion": "stretches B–O and S–O"}, {"frequency_cm-1": 1039, "symmetry": "B3u (∥ a)", "relative_intensity": 100, "raman_active": false, "kinetic_energy": "O 54%, B 35%", "motion": "stretches B–O and S–O"}, {"frequency_cm-1": 1049, "symmetry": "B1g", "relative_intensity": null, "raman_active": true, "kinetic_energy": "O 75%, B 16%", "motion": "stretches S–O and B–O"}, {"frequency_cm-1": 1058, "symmetry": "Au", "relative_intensity": null, "raman_active": false, "kinetic_energy": "O 69%, B 19%", "motion": "stretches S–O and B–O"}, {"frequency_cm-1": 1109, "symmetry": "B2u (∥ b)", "relative_intensity": 15, "raman_active": false, "kinetic_energy": "O 73%", "motion": "stretches S–O and B–O"}, {"frequency_cm-1": 1111, "symmetry": "B3g", "relative_intensity": null, "raman_active": true, "kinetic_energy": "O 72%", "motion": "stretches S–O and B–O"}, {"frequency_cm-1": 1112, "symmetry": "B1u (∥ c)", "relative_intensity": 3, "raman_active": false, "kinetic_energy": "B 49%, O 49%", "motion": "stretches B–O"}, {"frequency_cm-1": 1116, "symmetry": "Au", "relative_intensity": null, "raman_active": false, "kinetic_energy": "O 67%, B 17%, S 15%", "motion": "stretches B–O and S–O"}, {"frequency_cm-1": 1123, "symmetry": "B1g", "relative_intensity": null, "raman_active": true, "kinetic_energy": "O 66%, S 20%", "motion": "stretches S–O and B–O"}, {"frequency_cm-1": 1151, "symmetry": "B3u (∥ a)", "relative_intensity": 4, "raman_active": false, "kinetic_energy": "B 63%, O 36%", "motion": "stretches B–O"}, {"frequency_cm-1": 1152, "symmetry": "Ag", "relative_intensity": null, "raman_active": true, "kinetic_energy": "B 61%, O 37%", "motion": "stretches B–O"}, {"frequency_cm-1": 1152, "symmetry": "B2g", "relative_intensity": null, "raman_active": true, "kinetic_energy": "B 59%, O 38%", "motion": "stretches B–O"}, {"frequency_cm-1": 1154, "symmetry": "B1u (∥ c)", "relative_intensity": 1, "raman_active": false, "kinetic_energy": "B 53%, O 43%", "motion": "stretches B–O"}, {"frequency_cm-1": 1181, "symmetry": "B3u (∥ a)", "relative_intensity": 32, "raman_active": false, "kinetic_energy": "O 61%, S 29%", "motion": "stretches S–O"}, {"frequency_cm-1": 1183, "symmetry": "Ag", "relative_intensity": null, "raman_active": true, "kinetic_energy": "O 59%, S 29%", "motion": "stretches S–O"}, {"frequency_cm-1": 1197, "symmetry": "B2g", "relative_intensity": null, "raman_active": true, "kinetic_energy": "O 60%, S 30%", "motion": "stretches S–O"}, {"frequency_cm-1": 1209, "symmetry": "B1u (∥ c)", "relative_intensity": 1, "raman_active": false, "kinetic_energy": "O 61%, S 37%", "motion": "stretches S–O"}, {"frequency_cm-1": 1220, "symmetry": "Au", "relative_intensity": null, "raman_active": false, "kinetic_energy": "O 59%, S 22%, B 19%", "motion": "stretches S–O and B–O"}, {"frequency_cm-1": 1223, "symmetry": "B3u (∥ a)", "relative_intensity": 1, "raman_active": false, "kinetic_energy": "O 61%, S 38%", "motion": "stretches S–O"}, {"frequency_cm-1": 1223, "symmetry": "B2u (∥ b)", "relative_intensity": 24, "raman_active": false, "kinetic_energy": "O 59%, S 22%, B 19%", "motion": "stretches S–O and B–O"}, {"frequency_cm-1": 1245, "symmetry": "Ag", "relative_intensity": null, "raman_active": true, "kinetic_energy": "O 60%, S 38%", "motion": "stretches S–O"}, {"frequency_cm-1": 1246, "symmetry": "B2g", "relative_intensity": null, "raman_active": true, "kinetic_energy": "O 59%, S 38%", "motion": "stretches S–O"}, {"frequency_cm-1": 1257, "symmetry": "B1g", "relative_intensity": null, "raman_active": true, "kinetic_energy": "O 56%, B 24%, S 20%", "motion": "stretches B–O and S–O"}, {"frequency_cm-1": 1257, "symmetry": "B1u (∥ c)", "relative_intensity": 1, "raman_active": false, "kinetic_energy": "O 55%, S 36%", "motion": "stretches S–O"}, {"frequency_cm-1": 1257, "symmetry": "B3g", "relative_intensity": null, "raman_active": true, "kinetic_energy": "O 56%, S 22%, B 22%", "motion": "stretches S–O and B–O"}, {"frequency_cm-1": 1293, "symmetry": "B1g", "relative_intensity": null, "raman_active": true, "kinetic_energy": "O 57%, S 43%", "motion": "stretches S–O"}, {"frequency_cm-1": 1295, "symmetry": "Au", "relative_intensity": null, "raman_active": false, "kinetic_energy": "O 57%, S 43%", "motion": "stretches S–O"}, {"frequency_cm-1": 1302, "symmetry": "B1u (∥ c)", "relative_intensity": 15, "raman_active": false, "kinetic_energy": "O 57%, S 42%", "motion": "stretches S–O"}, {"frequency_cm-1": 1303, "symmetry": "Ag", "relative_intensity": null, "raman_active": true, "kinetic_energy": "O 57%, S 42%", "motion": "stretches S–O"}, {"frequency_cm-1": 1303, "symmetry": "B3u (∥ a)", "relative_intensity": 1, "raman_active": false, "kinetic_energy": "O 58%, S 42%", "motion": "stretches S–O"}, {"frequency_cm-1": 1304, "symmetry": "B2g", "relative_intensity": null, "raman_active": true, "kinetic_energy": "O 58%, S 42%", "motion": "stretches S–O"}, {"frequency_cm-1": 1306, "symmetry": "Ag", "relative_intensity": null, "raman_active": true, "kinetic_energy": "O 56%, S 43%", "motion": "stretches S–O"}, {"frequency_cm-1": 1311, "symmetry": "B3g", "relative_intensity": null, "raman_active": true, "kinetic_energy": "O 56%, S 44%", "motion": "stretches S–O"}, {"frequency_cm-1": 1312, "symmetry": "B2u (∥ b)", "relative_intensity": 46, "raman_active": false, "kinetic_energy": "O 56%, S 44%", "motion": "stretches S–O"}, {"frequency_cm-1": 1314, "symmetry": "B1u (∥ c)", "relative_intensity": 4, "raman_active": false, "kinetic_energy": "O 56%, S 43%", "motion": "stretches S–O"}, {"frequency_cm-1": 1374, "symmetry": "B2g", "relative_intensity": null, "raman_active": true, "kinetic_energy": "O 54%, S 43%", "motion": "stretches S–O"}, {"frequency_cm-1": 1380, "symmetry": "B3u (∥ a)", "relative_intensity": 0, "raman_active": false, "kinetic_energy": "O 54%, S 44%", "motion": "stretches S–O"}]}, "ground_state": {"method": "r²SCAN", "program": "dft", "energy_above_hull_meV_per_atom": 0, "magnetic_order": "none"}, "notes_on_the_results": {"notes": ["The Born charges, as means over directions and each element's atoms, are 2.88 for Ba, 2.63 for B, 3.63 for S and −1.46 for O. A line's dipole needn't follow from the mean Born charges, since their principal values run from 3.09 to 4.43 for S and from −2.94 to −0.71 for O."]}, "run_times": {"this_property": ["r²SCAN DFPT Γ-point phonons, permittivity and Born charges with their ground state (76 atoms, 12 k-points, further k-points of its own for the field's response): 6.2 min on 16 vCPUs (AMD EPYC)."]}}